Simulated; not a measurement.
{"formula": "K3FeO2", "space_group": "P4_12_12", "property": "refractive index and optical absorption", "method": {"name": "r²SCAN by independent particles, moved to HSE06's gap, without excitons, local fields, phonons or spin–orbit coupling", "program": "dft", "known_error": "We have no test on magnets, and in our tests on 54 other crystals with direct gaps over 1.2 eV, it missed the refractive index measured below the gap by 3% on average."}, "notes": ["In a magnet one shift for all transitions is crude, and those within an ion's own shell, which colour many such crystals, are missing.", "The onsets share the error of HSE06's gap. In our tests on 44 magnetic insulators of 3d metals, HSE06 missed the measured gap, mostly an edge of absorption, by 0.7 eV on average, and was usually too wide.", "Coordinates of k are in the reciprocal axes of the conventional cell.", "The remaining notes are on the crystal's structure and ground state.", "A real form can lie above another if it is made at high pressure or temperature. DFT can also misrank two forms, as r²SCAN puts rutile above anatase, and hcp Co above bcc.", "r²SCAN can choose the wrong magnetic order, or give one to a crystal that really has none.", "r²SCAN puts the magnetic metals Cr, Fe and Co too low in energy beside many of their compounds, so this crystal's energy above the hull may be too high."], "caution": "The crystal's structure or ground state is in some doubt; see the notes after the results.", "values": {"refractive_index_at_long_wavelengths": 1.9, "electronic_permittivity": 3.6, "refractive_index_at_589_nm": 2.06, "refractive_index_at_589_nm_by_polarisation": {"across c": 2.04, "along c": 2.1}, "birefringence_at_long_wavelengths": 0.029, "birefringence_at_589_nm": 0.057, "abbe_number": null, "onset_of_direct_absorption_at_1_per_μm_eV": 2.66, "onset_above_band_gap_eV": 0.03, "onset_of_direct_absorption_at_10_per_μm_eV": 2.73, "direct_absorption_at_589_nm_per_μm": 0, "efficiency_of_an_ideal_solar_cell_0.5_μm_thick_by_direct_absorption_percent": 9.4}, "structure": {"cell": {"a": 6.087, "c": 14.367}, "sites": [["K", "4a", 0.0112, 0.0112, 0], ["K", "8b", 0.0041, 0.4962, 0.625], ["Fe", "4a", 0.5002, 0.5002, 0], ["O", "8b", 0.2053, 0.2064, 0.2477]], "relaxed_in": "r²SCAN", "starting_structure": "a measured one from the Crystallography Open Database"}, "ground_state": {"method": "r²SCAN", "program": "dft", "energy_above_hull_meV_per_atom": 36, "magnetic_order": "antiferromagnetic"}, "notes_on_the_results": {"notes": ["Every transition is moved up by 0.74 eV, which makes the least direct gap 2.63 eV, as in HSE06. That is also its band gap.", "The transition across r²SCAN's least direct gap, at a point near k = (0.25, 0.25, 0), is forbidden or nearly so: its Kane energy 2|p|²/m is under 0.01 eV. The first transition at that point whose mean Kane energy is 1 eV or more lies 2.53 eV higher. But absorption is strong just above that gap, so the transition across the least direct gap doesn't describe the edge.", "The polarisations' onsets lie close together: their spread, from where one reaches 1 per μm to where all do, is 0.01 eV.", "Up to 10 eV, the mean ε₂, smoothed by 0.1 eV, has 7 peaks, of which the lowest in energy and the most prominent are 1.2 at 2.8 eV, 3.5 at 3.6 eV, 3.9 at 4.4 eV and 3.8 at 6.4 eV.", "The mean index rises by 0.2363 from 656 to 486 nm, for an Abbe number of 4.5, which doesn't count, since the crystal absorbs at or near those wavelengths.", "Sunlight (AM1.5G) offers 4.7 mA/cm² above the band gap of 2.63 eV, of which a film 500 nm thick on a mirror, with no reflection at its front, absorbs 4.4. With only the radiative loss of a perfect absorber with that gap, a film's efficiency would be 9.4%.", "The remaining notes are on the crystal's structure and ground state.", "Another structure of this formula, one built by analogy with a form of K₃CoO₂, in space group Pnma, lies 11 meV per atom below the crystal.", "Without a U, the gap in r²SCAN of a compound with moments on an open d shell can be several times too narrow."]}, "run_times": {"this_property": ["HSE06 single point with band energies (24 atoms, 16 k-points, bands at 4 k-points, spin-polarised): 1.7 min on 16 vCPUs (AMD EPYC).", "r²SCAN single point with independent-particle optics (24 atoms, 72 k-points, 230 bands, k·p interpolation between the k-points, spin-polarised): 1.9 min on 16 vCPUs (AMD EPYC).", "r²SCAN single point with independent-particle optics (24 atoms, 72 k-points, 1 k-point for the optics, 60 empty bands, spin-polarised): 90 s on 16 vCPUs (AMD EPYC).", "Together these used 83 vCPU-minutes."]}}